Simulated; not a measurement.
{"series": "Ions by the loss of Cl from WH₅₋ₙClₙ, in the gas", "what_changes": "the number of H ligands that Cl replaces, n", "about": "These values are gathered from the members' own records, and the series may have further members that aren't given here. A pair of members is compared in the methods that have both. The methods disagree on it if two put it in opposite orders, each by more than any stated margin, and it's otherwise too close to tell if one is within that margin. Signs are counted likewise. A percentage is null where the mean size is within the margin. Agreement between methods doesn't show that they're right.", "quantities": [{"quantity": "the threshold at 0 K of dissociative attachment, with the electron on what is lost, in eV", "methods_and_checks": ["A threshold is the least energy that an electron has to bring for the parts at rest, with no barrier or resonance calculated, and a negative one means that the step gives out energy. Single points in PySCF, in a triple-zeta basis with diffuse functions (quadruple zeta for CCSD(T)), on ωB97X-D3(BJ) structures, with a shared spin–orbit shift and, unless the value is vertical, zero-point energy. A member may never have been made. Each ion has the lowest form that any start reached. Other isomers weren't searched for, and may lie lower. Thresholds of attachment aren't checked against measurements."], "members": [{"member": "e⁻ + WH2Cl3 → WH2Cl2 + Cl⁻", "note": "WH2Cl3 keeps 1 imaginary mode, of up to 92i cm⁻¹, which pushing the atoms that way didn't remove.", "ωB97M-V": -0.1, "PBE0-D3(BJ)": 0.08, "r²SCAN-D4": 0.12, "B2GP-PLYP-D3(BJ)": 0.13, "CCSD(T)": 0.04}, {"member": "e⁻ + WHCl4 → WHCl3 + Cl⁻", "ωB97M-V": -0.78, "PBE0-D3(BJ)": -0.57, "r²SCAN-D4": -0.49, "B2GP-PLYP-D3(BJ)": -0.52, "CCSD(T)": -0.67}, {"member": "e⁻ + WCl5 → WCl4 + Cl⁻", "ωB97M-V": -0.94, "PBE0-D3(BJ)": -0.74, "r²SCAN-D4": -0.65, "B2GP-PLYP-D3(BJ)": -0.63, "CCSD(T)": -0.79}], "agreement": {"margin": 0.05, "all methods": {"on_each_member's_sign": {"agree": 2, "disagree": 1}, "on_each_pair's_order": {"agree": 3, "disagree": 0}}, "PBE0-D3(BJ) against ωB97M-V": {"on_each_member's_sign": {"agree": 2, "disagree": 1}, "on_each_pair's_order": {"agree": 3, "disagree": 0}, "mean_difference": 0.197, "mean_absolute_difference_as_percent_of_the_mean_size": 32.4, "mean_absolute_difference_in_changes_between_members_as_percent_of_their_mean_size": 3.6}, "r²SCAN-D4 against ωB97M-V": {"on_each_member's_sign": {"agree": 2, "disagree": 1}, "on_each_pair's_order": {"agree": 3, "disagree": 0}, "mean_difference": 0.267, "mean_absolute_difference_as_percent_of_the_mean_size": 44.0, "mean_absolute_difference_in_changes_between_members_as_percent_of_their_mean_size": 8.3}, "B2GP-PLYP-D3(BJ) against ωB97M-V": {"on_each_member's_sign": {"agree": 2, "disagree": 1}, "on_each_pair's_order": {"agree": 3, "disagree": 0}, "mean_difference": 0.267, "mean_absolute_difference_as_percent_of_the_mean_size": 44.0, "mean_absolute_difference_in_changes_between_members_as_percent_of_their_mean_size": 9.5}, "CCSD(T) against ωB97M-V": {"on_each_member's_sign": {"agree": 2, "disagree": 0, "too_close_to_tell": 1}, "on_each_pair's_order": {"agree": 3, "disagree": 0}, "mean_difference": 0.133, "mean_absolute_difference_as_percent_of_the_mean_size": 22.0, "mean_absolute_difference_in_changes_between_members_as_percent_of_their_mean_size": 4.8}}}, {"quantity": "the threshold at 0 K of dissociative ionisation, in eV", "methods_and_checks": ["A threshold is the least energy that an electron has to bring for the parts at rest, with no barrier or resonance calculated, and a negative one means that the step gives out energy. Single points in PySCF, in a triple-zeta basis with diffuse functions (quadruple zeta for CCSD(T)), on ωB97X-D3(BJ) structures, with a shared spin–orbit shift and, unless the value is vertical, zero-point energy. A member may never have been made. Each ion has the lowest form that any start reached. Other isomers weren't searched for, and may lie lower. The check that follows covers only the members that are marked as within it. On 16 measured thresholds of dissociative ionisation (of halomethanes, three hydrides and three carbonyls), ωB97M-V is off by a mean of 0.25 eV (2.1%), which passes the limit of 3% that was set beforehand, as do its trends."], "members": [{"member": "e⁻ + WH2Cl3 → WH2Cl2⁺ + Cl + 2 e⁻", "note": "WH2Cl3 keeps 1 imaginary mode, of up to 92i cm⁻¹, which pushing the atoms that way didn't remove.", "ωB97M-V": 11.72, "PBE0-D3(BJ)": 11.79, "r²SCAN-D4": 11.8, "B2GP-PLYP-D3(BJ)": 11.72, "CCSD(T)": 11.71}, {"member": "e⁻ + WHCl4 → WHCl3⁺ + Cl + 2 e⁻", "ωB97M-V": 11.13, "PBE0-D3(BJ)": 11.16, "r²SCAN-D4": 11.17, "B2GP-PLYP-D3(BJ)": 11.1, "CCSD(T)": 11.08}, {"member": "e⁻ + WCl5 → WCl4⁺ + Cl + 2 e⁻", "ωB97M-V": 10.9, "PBE0-D3(BJ)": 10.88, "r²SCAN-D4": 10.88, "B2GP-PLYP-D3(BJ)": 10.85, "CCSD(T)": 10.86}], "agreement": {"margin": 0.05, "all methods": {"on_each_member's_sign": {"agree": 3, "disagree": 0}, "on_each_pair's_order": {"agree": 3, "disagree": 0}}, "PBE0-D3(BJ) against ωB97M-V": {"on_each_member's_sign": {"agree": 3, "disagree": 0}, "on_each_pair's_order": {"agree": 3, "disagree": 0}, "mean_difference": 0.0267, "mean_absolute_difference_as_percent_of_the_mean_size": 0.4, "mean_absolute_difference_in_changes_between_members_as_percent_of_their_mean_size": 11.0}, "r²SCAN-D4 against ωB97M-V": {"on_each_member's_sign": {"agree": 3, "disagree": 0}, "on_each_pair's_order": {"agree": 3, "disagree": 0}, "mean_difference": 0.0333, "mean_absolute_difference_as_percent_of_the_mean_size": 0.4, "mean_absolute_difference_in_changes_between_members_as_percent_of_their_mean_size": 12.2}, "B2GP-PLYP-D3(BJ) against ωB97M-V": {"on_each_member's_sign": {"agree": 3, "disagree": 0}, "on_each_pair's_order": {"agree": 3, "disagree": 0}, "mean_difference": -0.0267, "mean_absolute_difference_as_percent_of_the_mean_size": 0.2, "mean_absolute_difference_in_changes_between_members_as_percent_of_their_mean_size": 6.1}, "CCSD(T) against ωB97M-V": {"on_each_member's_sign": {"agree": 3, "disagree": 0}, "on_each_pair's_order": {"agree": 3, "disagree": 0}, "mean_difference": -0.0333, "mean_absolute_difference_as_percent_of_the_mean_size": 0.3, "mean_absolute_difference_in_changes_between_members_as_percent_of_their_mean_size": 4.9}}}, {"quantity": "the threshold at 0 K of dissociative attachment, with the electron on what remains, in eV", "methods_and_checks": ["A threshold is the least energy that an electron has to bring for the parts at rest, with no barrier or resonance calculated, and a negative one means that the step gives out energy. Single points in PySCF, in a triple-zeta basis with diffuse functions (quadruple zeta for CCSD(T)), on ωB97X-D3(BJ) structures, with a shared spin–orbit shift and, unless the value is vertical, zero-point energy. A member may never have been made. Each ion has the lowest form that any start reached. Other isomers weren't searched for, and may lie lower. Thresholds of attachment aren't checked against measurements."], "members": [{"member": "e⁻ + WH2Cl3 → WH2Cl2⁻ + Cl", "note": "WH2Cl3 keeps 1 imaginary mode, of up to 92i cm⁻¹, which pushing the atoms that way didn't remove.", "ωB97M-V": 1.67, "PBE0-D3(BJ)": 1.85, "r²SCAN-D4": 2.02, "B2GP-PLYP-D3(BJ)": 1.94, "CCSD(T)": 1.73}, {"member": "e⁻ + WHCl4 → WHCl3⁻ + Cl", "ωB97M-V": 0.87, "PBE0-D3(BJ)": 1.13, "r²SCAN-D4": 1.36, "B2GP-PLYP-D3(BJ)": 1.21, "CCSD(T)": 0.95}, {"member": "e⁻ + WCl5 → WCl4⁻ + Cl", "note": "CCSD(T) is unsure, since its triples move it by 0.61 eV for this value.", "ωB97M-V": 0.35, "PBE0-D3(BJ)": 0.66, "r²SCAN-D4": 0.96, "B2GP-PLYP-D3(BJ)": 0.78, "CCSD(T)": 0.47}], "agreement": {"margin": 0.05, "all methods": {"on_each_member's_sign": {"agree": 3, "disagree": 0}, "on_each_pair's_order": {"agree": 3, "disagree": 0}}, "PBE0-D3(BJ) against ωB97M-V": {"on_each_member's_sign": {"agree": 3, "disagree": 0}, "on_each_pair's_order": {"agree": 3, "disagree": 0}, "mean_difference": 0.25, "mean_absolute_difference_as_percent_of_the_mean_size": 26.0, "mean_absolute_difference_in_changes_between_members_as_percent_of_their_mean_size": 9.8}, "r²SCAN-D4 against ωB97M-V": {"on_each_member's_sign": {"agree": 3, "disagree": 0}, "on_each_pair's_order": {"agree": 3, "disagree": 0}, "mean_difference": 0.483, "mean_absolute_difference_as_percent_of_the_mean_size": 50.2, "mean_absolute_difference_in_changes_between_members_as_percent_of_their_mean_size": 19.7}, "B2GP-PLYP-D3(BJ) against ωB97M-V": {"on_each_member's_sign": {"agree": 3, "disagree": 0}, "on_each_pair's_order": {"agree": 3, "disagree": 0}, "mean_difference": 0.347, "mean_absolute_difference_as_percent_of_the_mean_size": 36.0, "mean_absolute_difference_in_changes_between_members_as_percent_of_their_mean_size": 12.1}, "CCSD(T) against ωB97M-V": {"on_each_member's_sign": {"agree": 3, "disagree": 0}, "on_each_pair's_order": {"agree": 3, "disagree": 0}, "mean_difference": 0.0867, "mean_absolute_difference_as_percent_of_the_mean_size": 9.0, "mean_absolute_difference_in_changes_between_members_as_percent_of_their_mean_size": 4.5}}}]}